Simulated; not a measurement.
{"formula": "LaY2Ni3In3", "space_group": "Amm2", "property": "optical response and colour of a metal", "method": {"name": "r²SCAN", "program": "dft", "known_error": "In our tests on 21 metals, its reflectance near 633 nm missed the measured one by 4 percentage points in the median, but by 19 to 28 in copper, TiN and AuAl₂, and in an earlier test by 38 in VN."}, "notes": ["The spectrum is that of independent particles, without local fields or spin–orbit coupling. The free electrons' damping isn't calculated, but taken as 0.1 eV. The transitions between bands are smeared by 0.1 eV, and their lifetimes, which would smooth peaks and dips, are left out.", "A reflectance is a flat surface's at normal incidence, and the colour is that of its mirror reflection in daylight. They and ε are means over polarisations. The film is free-standing and has that mean ε, and the sunlight is AM1.5G. The sphere is far smaller than the wavelength, and a value for a range is a mean over photon energy. The dip is the lowest clear local minimum from 390 to 750 nm, and its place is only rough.", "r²SCAN misplaces the f levels of La, so the transitions from or to them are unreliable.", "The lowest plasmon is taken as the first energy at which ε₁ rises through zero with an ε₂ under 2, or under 5 if that zero is sharp. The strongest peak of energy loss can lie far higher. Over 8 eV ε₁ often grazes zero, so the plasmon can be many eV wide, and another zero could have counted. Its energy hasn't been tested against measurement."], "values": {"unscreened_plasma_energy_of_free_electrons_eV": 3.24, "least_unscreened_plasma_energy_over_polarisations_eV": 2.49, "polarisation_of_plasmon_and_onset": "along a", "lowest_plasmon_eV": 12.85, "interband_onset_eV": null, "reflectance_percent": {"450 nm": 49, "550 nm": 54, "633 nm": 56, "650 nm": 56}, "permittivity_at_633_nm": {"ε1": -0.37, "ε2": 23}, "dip_in_reflectance": {"wavelength_nm": 460, "reflectance_percent": 49}, "interband_ε2": {"0.5 eV": 62, "0.75 eV": 32, "1 eV": 30, "1.25 eV": 22, "1.5 eV": 23, "2 eV": 22, "3 eV": 16, "5 eV": 6.4}, "plasmonic_quality_−ε1/ε2_at_633_nm": 0.02, "colour_CIELAB": {"L*": 79, "a*": 1, "b*": 4, "C*": 4}, "sunlight_absorbed_by_an_opaque_piece_percent": 43, "daylight_through_a_10_nm_film_percent": 24, "width_of_hyperbolic_range_eV": 0.0, "absorption_of_a_small_sphere_in_water_um2_per_um3": {"400 to 700 nm": 15, "700 to 1350 nm": 5.6}, "mean_interband_ε2_from_800_to_2500_nm": 30}, "structure": {"cell": {"a": 3.821, "b": 12.869, "c": 7.586}, "sites": [["La", "2a", 0, 0, 0], ["Y", "4d", 0, 0.2054, 0.375], ["Ni", "2a", 0, 0, 0.5832], ["Ni", "4e", 0.5, 0.1662, 0.0796], ["In", "2b", 0.5, 0, 0.3414], ["In", "4e", 0.5, 0.1292, 0.7021]], "relaxed_in": "r²SCAN", "starting_structure": "a calculated one from the Open Quantum Materials Database"}, "ground_state": {"method": "r²SCAN", "program": "dft", "energy_above_hull_meV_per_atom": 24, "magnetic_order": "none"}, "notes_on_the_results": {"notes": ["The free electrons' plasma energy is 3.24 eV (4.1 along a, 2.9 along b and 2.5 along c). The plasmon is given for light polarised along a, where the crystal conducts best. That polarisation's ε₁ first rises through zero at 1.21 eV, but with an ε₂ of 20 that is too damped to count as a plasmon. The lowest zero that is sharp, or has little loss, is the plasmon at 12.85 eV.", "For light polarised along a, the ε₂ of the transitions between bands is already over 1 at 0.3 eV, the lowest energy that is looked at, so no onset is given. A clear window, in which it stays under 1 just above the plasmon, is looked for only where the plasmon lies under 5 eV.", "At 633 nm, by axis, ε is −2.1 + 21i along a, 0.31 + 24i along b and 0.69 + 22i along c.", "The absorption of a small sphere of it in water has no strong, clear peak between 0.5 and 5 eV, but rises to 82 μm² per μm³ by 5 eV. The sphere's plasmon needs ε₁ near −3.5 and a small ε₂.", "From 0.80 eV to 1.47 eV, ε₁ is negative for one polarisation and positive for another, and that is the widest of several such stretches. But to count as hyperbolic it has to be larger in size than ε₂ in both, and no such range is 0.05 eV wide. Within that stretch it comes nearest at 0.96 eV, where ε is −9.3 + 23i along a, −4.6 + 36i along b and 7.0 + 32i along c."]}, "run_times": {"this_property": ["r²SCAN single point with independent-particle optics (9 atoms, 360 k-points, 90-point k-mesh for the optics, 157 bands, k·p interpolation between the k-points): 1.9 min on 4 vCPUs (AMD EPYC)."]}}